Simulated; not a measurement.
{"formula": "Cs2AgICl4", "space_group": "Imma", "property": "relaxed structure and formation energy", "method": {"name": "r²SCAN+rVV10", "program": "dft"}, "notes": ["The values with spin–orbit coupling rest on a further run, with no atom moved. All the others leave it out.", "The hull is built from a list of measured and predicted phases of these elements, in the same method. Most of those were relaxed by a learned potential and then loosely by DFT, which in a few left the potential's cell as it was.", "In our tests the cohesive energies of 22 transition metals missed by 0.4 eV per atom on average, and a compound carries its elements' errors in proportion.", "A label such as Cs1 counts that element's sites, in the structure's order.", "The formation energy is relative to bcc Cs, fcc Ag, solid I₂ and Cl₂ molecules.", "Our list of phases has no other structure of this formula, so none was compared.", "The gap of a halide in r²SCAN+rVV10 is typically 25 to 35% too narrow, by our tests.", "With spin–orbit coupling a gap in r²SCAN+rVV10 is usually too narrow, so it needn't be nearer the real one than the gap without."], "structure": {"cell": {"a": 8.863, "b": 11.417, "c": 11.641}, "sites": [["Cs", "4a", 0, 0, 0], ["Cs", "4c", 0.25, 0.25, 0.25], ["Ag", "4b", 0, 0, 0.5], ["I", "4d", 0.25, 0.25, 0.75], ["Cl", "8h", 0, 0.0373, 0.3004], ["Cl", "8i", 0.2417, 0.25, 0.9701]], "relaxed_in": "r²SCAN+rVV10", "before_relaxation": {"source": "a calculated one from the Alexandria database", "space_group": "C2/c", "cell": {"a": 16.528, "b": 11.105, "c": 11.48, "beta": 132.98}, "sites": [["Cs", "4a", 0, 0, 0], ["Cs", "4c", 0.25, 0.25, 0], ["Ag", "4d", 0.25, 0.25, 0.5], ["I", "4b", 0, 0.5, 0], ["Cl", "8f", 0.0039, 0.2886, 0.5926], ["Cl", "8f", 0.1725, 0.0532, 0.4197]]}}, "values": {"formation_energy_eV_per_atom": -1.315, "energy_above_hull_meV_per_atom": 155, "cohesive_energy_eV_per_atom": 2.74, "band_gap_eV": 2.23, "gap_is_direct": false, "least_direct_gap_eV": 2.25, "density_g_per_cm3": 3.62, "volume_Å3_per_atom": 36.81, "magnetic_order": "none", "formation_energy_with_spin_orbit_eV_per_atom": -1.318, "band_gap_with_spin_orbit_eV": 2.13, "least_direct_gap_with_spin_orbit_eV": 2.16, "dimensions_of_bonding": 3, "is_polar": false, "nearest_neighbours_Å": {"Ag–Cl": 2.36, "I–Cl": 2.56, "Cs–Cl": 3.26}, "neighbours": {"Cs1": "6 Cl (2 at 3.52 and 4 at 3.59 Å) [CsCl₆ octahedron, angles 73 to 107°]", "Cs2": "6 Cl (2 at 3.26 and 4 at 3.34 Å) [CsCl₆ octahedron, angles 81 to 99°]", "Ag": "2 Cl at 2.36 Å (180° apart)", "I": "2 Cl at 2.56 Å (180° apart)", "Cl1": "1 Ag at 2.36 Å and 3 Cs (2 at 3.34 and 1 at 3.52 Å)", "Cl2": "1 I at 2.56 Å and 3 Cs (1 at 3.26 and 2 at 3.59 Å)"}, "lowest_mixture_of_other_formulas": [{"formula": "CsAgCl3", "space_group": "I4/mmm", "share_of_atoms": 0.625, "formation_energy_eV_per_atom": -1.413, "structure_is_from": "the Materials Project"}, {"formula": "CsI2Cl", "space_group": "Pnma", "share_of_atoms": 0.25, "formation_energy_eV_per_atom": -1.178, "structure_is_by_analogy": true}, {"formula": "CsCl", "space_group": "Pm-3m", "share_of_atoms": 0.125, "formation_energy_eV_per_atom": -2.341, "structure_is_from": "the Materials Project"}], "energy_above_that_mixture_meV_per_atom": 155}, "notes_on_the_results": {"notes": ["DFT reaches this structure both by itself and after a learned potential has taken the relaxation's first steps. No distortion of lower symmetry was looked for, except any that an order of spins or orbitals brings, so the crystal may be unstable against one.", "The crystal's relaxation began in space group C2/c with 16 atoms in the primitive cell, and ended within 0.03 Å of the higher symmetry of space group Imma.", "No moments survive from a start with parallel spins.", "The band gap is indirect, from the zone-boundary point k = (0, 0, 1) to the zone-boundary point k = (0, 0.5, 0.5). The least direct gap lies at the zone-boundary point k = (0, 0.5, 0.5). Here k is in the reciprocal axes of the conventional cell."], "on_the_method": {"known_error": "On compounds with a large volume per atom in our tests, it missed measured formation enthalpies by 0.06 eV per atom and volumes by 1.7% on average. Its competing phases and elements may have used any of our builds. Put on one zero, their energies agreed within 0.13 meV per atom in nine of ten, but about one magnetic run in fifty ended in another state."}}, "run_times": {"relaxation_and_ground_state": ["The learned potential PET-MAD, first guess at the structure, which DFT may not use (16 atoms): 14 s on 4 vCPUs (AMD EPYC).", "r²SCAN+rVV10 single point, 2 runs (16 atoms, 16 k-points, spin-polarised): 10 to 16 s each on 16 vCPUs (Intel Xeon).", "r²SCAN+rVV10 single point (16 atoms, 16 k-points): 18 s on 4 vCPUs (Intel Xeon).", "r²SCAN+rVV10 relaxation, 5 runs (16 atoms): from 6 s (16 k-points, 2 steps) to 18 s (75 k-points, 2 steps) on 16 vCPUs (Intel Xeon), summing to 73 s.", "r²SCAN+rVV10 single point with band energies, 2 runs (16 atoms, 18 k-points): 15 s (bands at 37 k-points) and 17 s (bands at 59 k-points) on 16 vCPUs (Intel Xeon).", "r²SCAN+rVV10+SOC single point with band energies, 2 runs (16 atoms, 16 k-points): 20 s (bands at 11 k-points) and 61 s (with a search for the band edges over many further k-points) on 16 vCPUs (Intel Xeon).", "Together these used 59 vCPU-minutes."]}}